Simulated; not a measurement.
{"formula": "ZnBeGe2N4", "space_group": "I-4", "property": "band gap under pressure", "method": {"name": "r²SCAN, from cells of slightly less and more volume with the shape and atoms relaxed, at 0 K", "program": "dft", "known_error": "In our tests of r²SCAN on nine mostly stiff crystals without moments, the gap's dE/d ln V was on average 1.0 eV from the measured one and its dE/dP 7 meV per GPa, though a soft crystal's error per GPa can be many times that."}, "notes": ["The remaining notes are on the crystal's structure and ground state.", "The gap in r²SCAN is typically 20 to 30% too narrow, by our tests."], "structure": {"cell": {"a": 4.352, "c": 8.648}, "sites": [["Zn", "2a", 0, 0, 0], ["Be", "2c", 0, 0.5, 0.25], ["Ge", "2b", 0, 0, 0.5], ["Ge", "2d", 0, 0.5, 0.75], ["N", "8g", 0.2286, 0.2429, 0.3658]], "relaxed_in": "r²SCAN", "starting_structure": "a calculated one from the Open Quantum Materials Database"}, "values": {"gap_slope_with_pressure_meV_per_GPa": 30.1, "gap_slope_with_log_volume_eV": -5.91, "least_direct_gap_slope_with_log_volume_eV": -5.91, "hydrostatic_bulk_modulus_GPa": 197}, "ground_state": {"method": "r²SCAN", "program": "dft", "energy_above_hull_meV_per_atom": 38, "band_gap_eV": 2.91, "magnetic_order": "none"}, "notes_on_the_results": {"notes": ["With 2% less and more volume (steps of 0.02 in ln V), and the shape and atoms relaxed, the pressure changes by +4.09 and −3.77 GPa, which is a bulk modulus of 197 GPa. Each 1% of volume changes a by 0.36% and c by 0.29%.", "The r²SCAN gap changes by +118 meV when squeezed and by −118 meV when stretched, so dE/d ln V is −5.91 eV and dE/dP is 30.1 meV per GPa.", "The gap stays direct, so the least direct gap has nearly the same slope."]}, "run_times": {"this_property": ["r²SCAN relaxation in a fixed cell, 5 runs (8 atoms, 432 k-points): from 5 s (2 steps) to 9 s (3 steps) on 16 vCPUs (AMD EPYC), summing to 35 s.", "r²SCAN single point with band energies, 3 runs (8 atoms, 128 k-points, bands at 62 k-points): 8 to 9 s each on 4 vCPUs (AMD EPYC), summing to 26 s.", "Together these used 11 vCPU-minutes."]}}